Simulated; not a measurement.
{"step": "SiCl3* → SiCl2* + Cl*", "face": "Ti₅Si₃(0001)", "about": "Part of a network of reactions for the thermal atomic layer deposition of Ti5Si3 on itself. The slab was cut from the crystal at rev-vdW-DF2's lattice (a = 7.444, c = 5.105 Å), and is 7.7 Å thick, with its lowest 53% of atoms held and Si and Ti outermost. In rev-vdW-DF2 it had the lowest surface energy of 13 endings of 3 low-index faces that aren't polar, each in its smallest cell, at chemical potentials midway between those of the film's equilibria with its two neighbouring solids. It's a magnet in rev-vdW-DF2, with up to 0.3 μB on an atom, and the learned potentials that proposed its structures take no spin. In rev-vdW-DF2's tests of this slab with Cl, CO and an adatom, a finer k-mesh than the energies' moved an energy of adsorption by up to 0.005 eV (0.2%), and more held layers by 0.08 eV (3.8%), where the percentages are of those energies' mean size. The moments lie in the slab's held underside, and the calculated crystal has none. They vary by a few μB a cell with the method and the k-mesh, at little cost in energy. r²SCAN+rVV10 would make the clean slab a stronger magnet, and 10 meV an atom lower than without spin, but that state isn't used.", "method": "Plane-wave PAW DFT in our DFT code. rev-vdW-DF2 made the structures and vibrations, from starts that learned potentials proposed, and r²SCAN+rVV10, optB88-vdW and RPBE are single points on those structures. optB88-vdW is close kin to rev-vdW-DF2, so their agreement shows little, and RPBE has no dispersion, so it binds large fragments too weakly. A star marks what is adsorbed. Each fragment is alone in its cell on a clean face, where a film that grows is crowded and rough. Energies are electronic, with no zero-point energy unless they say so. The slab is Ti54Si36, with its lowest 48 atoms held, in a cell of 1.44 nm² by 25 Å, with a dipole correction. Its k-mesh is 2×2 shifted for structures and 3×3 shifted for energies, which are extrapolated from a Gaussian smearing of 0.2 eV. Each energy had a search for lower electronic states. rev-vdW-DF2's also tested for a magnet, and the other methods have spin only where it found one. Wavenumbers are with the slab held still, so by the reduced mass the stretch of a bond to one of its atoms is too low, by up to about half where that atom is much the lighter. Reactants and products are each at their lowest found, and apart, from runs that aren't among those timed here. Atoms count as bonded within 1.22 times the sum of their covalent radii plus 0.1 Å, and hollows of different stacking aren't told apart.", "search": "The learned potential PET-MAD began 18 scans and 40 guesses with the bonds half made, and refined the lowest, which it also tried at 24 other places. Another learned potential climbed from 32 copies of the lowest tops. DFT tried 3 of the lowest paths, and a lower one may exist. Moves between sites and conformers are taken to be faster than the step. One calculator jumped between all these structures, which is the likely cause of any warning on its trajectory's energy.", "known_errors": ["Against 15 barriers of small molecules on Ru, Rh, Ir and NiAl, derived from measurements (three are those of functionals that match molecular beams, one of them RPBE), the mean absolute error was 0.41 eV (46% of the mean size) in rev-vdW-DF2, 0.50 (55%) in r²SCAN+rVV10, 0.35 (39%) in optB88-vdW and 0.16 (18%) in RPBE. On average rev-vdW-DF2 put the 7 from the gas 0.56 eV (77%) too low, the 5 splittings on the surface 0.29 eV (31%) too low and the 3 recombinations 0.28 eV (22%) too high. In rev-vdW-DF2, 29 differences between them of over 0.2 eV (0.87 on average) were 58% off, and 86% had the right sign. So rev-vdW-DF2 missed our pass mark (0.2 eV and 25%, with differences under 50% off and 85% right in sign). RPBE met it. Trends between faces are barely tested. No measured case had a halogen, a precursor or a large ligand, or was on Mo or a silicide.", "A random 162 steps were searched again on PET-MAD alone, about three times as hard and from another seed. In rev-vdW-DF2 its top was over 0.1 eV lower (about 14% of a typical barrier) in 24, and that much higher in 11. Only 10 of the lower ones were converged saddles that lead to the products, and those were at most 0.5 eV lower.", "As a test of the program alone, VASP made r²SCAN+rVV10 single points on the same structures for 1099 steps of smaller fragments without spin. Its barriers differed from our DFT code's by a mean 0.004 eV (0.6% of their mean size), and by at most 0.03."], "outcome": "The top is a saddle that was converged on DFT's forces, with a negative curvature along its mode. DFT relaxations from its two sides gave the structures before and after it. Those could stop at 0.05 eV/Å, so either may be a shelf and no true minimum.", "top_above_the_reactants_eV": {"rev-vdW-DF2": 0.63, "r²SCAN+rVV10": 0.8, "optB88-vdW": 0.59, "RPBE": 0.67, "range": "0.21 eV, 31% of their mean size (0.21 eV without RPBE)"}, "reaction_energy_eV": {"rev-vdW-DF2": -1.49, "r²SCAN+rVV10": -1.47, "optB88-vdW": -1.48, "RPBE": -1.27, "range": "0.22 eV, 15% of their mean size (0.02 eV without RPBE)", "signs": "agree"}, "rates": {"about": "By transition-state theory, at kT/h over the highest in free energy of the top and the two sides, with no tunnelling, diffusion or count of equivalent paths. Where two fragments meet, a constant is per site, and is to be multiplied by both coverages. The adsorbate's atoms vibrate harmonically on a rigid slab, with imaginary modes and those under 50 cm⁻¹ raised to that, which understates the entropy of what is loosely bound.", "°C": [200, 300, 400], "forward": {"rev-vdW-DF2_zero_point_change_to_the_top_eV": -0.02, "rev-vdW-DF2_prefactor_over_the_top_at_300_°C_per_s": "6.8e+12", "log10_rate_constant_per_s": {"rev-vdW-DF2": [6.3, 7.5, 8.3], "r²SCAN+rVV10": [4.5, 6.0, 7.0], "optB88-vdW": [6.8, 7.8, 8.6], "RPBE": [5.9, 7.2, 8.0], "range": [2.3, 1.8, 1.6], "range_without_RPBE": [2.3, 1.8, 1.6]}}, "backward": {"rev-vdW-DF2_zero_point_change_to_the_top_eV": -0.01, "rev-vdW-DF2_prefactor_over_the_top_at_300_°C_per_s": "1.2e+13", "log10_rate_constant_per_s": {"rev-vdW-DF2": [-9.3, -5.4, -2.6], "r²SCAN+rVV10": [-11.0, -6.7, -3.8], "optB88-vdW": [-8.8, -5.0, -2.3], "RPBE": [-7.4, -3.8, -1.3], "range": [3.6, 2.9, 2.5], "range_without_RPBE": [2.2, 1.7, 1.5]}}}, "in_rev-vdW-DF2": {"apart": {"SiCl3*": "Cl to 1 Ti (×3); Si to 3 Ti", "Cl*": "Cl to 3 Ti", "SiCl2*": "Cl to 1 Ti (×2); Si to 3 Ti"}, "along_the_path": {"before": {"eV_against_the_top_on_the_structures_mesh": -0.63, "parting_Si2–Cl3_Å": 2.15, "bonded": "Cl to 1 Ti (×3); Si to 3 Ti"}, "top": {"eV_against_the_top_on_the_structures_mesh": 0.0, "parting_Si2–Cl3_Å": 3.09, "bonded": "Cl to 1 Ti (×3); Si to 3 Ti"}, "after": {"eV_against_the_top_on_the_structures_mesh": -0.03, "parting_Si2–Cl3_Å": 3.31, "bonded": "Cl to 1 Ti (×2); Si to 3 Ti; Cl to 1 Si and 1 Ti"}}, "at_the_top": {"bonds_to_the_slab_Å": {"Cl1–Ti(s)": [2.62], "Si2–Ti(s)": [2.45, 2.58, 2.58], "Cl3–Ti(s)": [2.35], "Cl4–Ti(s)": [2.62]}, "own_bonds_Å": {"Cl1–Si2": 2.17, "Si2–Cl4": 2.17}, "bader_charge_e": -1.38, "bader_charges_e": {"Cl1": -0.71, "Si2": 0.63, "Cl3": -0.59, "Cl4": -0.71}, "work_function_eV": {"clean": 4.54, "with_it": 4.91}, "d_band_centre_of_the_bonded_atoms_when_clean_eV": 0.95, "moment_of_the_cell_μB": {"clean": 2.07, "with_it": 1.53}, "largest_move_of_a_slab_atom_Å": 0.44, "wavenumbers_cm-1": "53i 61 85 90 105 145 170 187 219 270 408 412", "structure_Å": "Cl1 0.00 0.00 2.50; Si2 1.76 -0.93 1.62; Cl3 4.36 0.57 2.34; Cl4 1.68 -2.92 2.50; Ti(s) 0.10 -0.01 -0.13; Ti(s) 1.72 -2.83 -0.13; Ti(s) 3.50 0.07 0.21"}}, "doubts": ["Some of these results are doubtful; see the notes after them."], "notes_on_the_results": {"doubts": ["SiCl3* has no spin in r²SCAN+rVV10, which would make the slab a stronger magnet. Its energy includes rev-vdW-DF2's change with spin less the clean slab's, of -0.01 eV.", "SiCl3* had the program's warning on its electronic state: unconfirmed state.", "Cl* has no spin in r²SCAN+rVV10, which would make the slab a stronger magnet. Its energy includes rev-vdW-DF2's change with spin less the clean slab's, of -0.03 eV.", "Cl* had the program's warning on its electronic state: unconfirmed state.", "SiCl2* has no spin in r²SCAN+rVV10, which would make the slab a stronger magnet. Its energy includes rev-vdW-DF2's change with spin less the clean slab's, of -0.01 eV.", "SiCl2* had the program's warning on its electronic state: unconfirmed state.", "The top has no spin in r²SCAN+rVV10, which would make the slab a stronger magnet. Its energy includes rev-vdW-DF2's change with spin less the clean slab's, of 0.00 eV.", "The top had the program's warning on its electronic state: unconfirmed state."]}, "run_times": ["a search for a fragment's poses with the learned potential PET-MAD (94 atoms): 530 s on 16 vCPUs (AMD EPYC).", "a search for a step's saddles with the learned potential PET-MAD (94 atoms): 789 s on 16 vCPUs (Intel Xeon).", "rev-vdW-DF2 search for a saddle and its ends in our DFT code, with the learned potential PET-MAD choosing the steps, 2 runs (94 atoms): 1,443 to 5,292 s each on 16 vCPUs (AMD EPYC, Intel Xeon).", "rev-vdW-DF2 relaxation of a slab in our DFT code (90 atoms): 360 s on 16 vCPUs (AMD EPYC).", "rev-vdW-DF2 single point on a slab in our DFT code, with a search for lower electronic states, 5 runs (90 to 94 atoms): 38 to 9,352 s each on 16 vCPUs (AMD EPYC, Intel Xeon).", "r²SCAN+rVV10 single point on a slab in our DFT code, with a search for lower electronic states, 2 runs (90 to 94 atoms): 156 to 334 s each on 16 vCPUs (AMD EPYC, Intel Xeon).", "optB88-vdW single point on a slab in our DFT code, with a search for lower electronic states, 2 runs (90 to 94 atoms): 889 to 1,373 s each on 16 vCPUs (AMD EPYC).", "RPBE single point on a slab in our DFT code, with a search for lower electronic states, 2 runs (90 to 94 atoms): 1,175 to 1,958 s each on 16 vCPUs (AMD EPYC, Intel Xeon).", "searches for saddles and their ends with a learned potential, and not DFT (94 atoms): 18 s on one shared H100.", "rev-vdW-DF2 force constants of an adsorbate by finite differences in our DFT code (94 atoms): 1,007 s on 16 vCPUs (Intel Xeon)."]}